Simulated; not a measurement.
{"material": "amorphous Al₀.₆Ti₀.₄O₁.₇ on GaSb", "family": "amorphous insulators on silicon, germanium and other cubic channels", "design": {"channel": "GaSb", "host": "Al", "guest": "Ti", "share": 0.4, "nitrogen": 0}, "what": "one periodic stack of amorphous Al₀.₆Ti₀.₄O₁.₇ and GaSb(001), with two interfaces", "formula": "Al38Ga48Ti25O119Sb40", "method": "A stack is periodic, with two abrupt interfaces on GaSb(001), and has no native oxide, interlayer, hydrogen or fixed charge. Both of the channel's faces end in Ga. The insulator has just enough extra anions to take the electrons of the faces' cut bonds. The insulator was melted and quenched between the faces by the learned potential PET-MAD, with every mass set to 25 u, under restraints that keep the channel whole, its back bonds free of anions, the anions apart and the film unpolarised. Then r²SCAN relaxed it for up to about eight steps at one k-point, with the channel's inner planes held, and lined up the two sides by the potentials at their atoms. The insulator's edges are medians over 6 cells of the glass alone, which PET-MAD quenched and r²SCAN relaxed. They are from PBE0 with 1/ε∞ of exact exchange, in one snapshot of PET-MAD's zero-point and 300 K vibrations. The channel's edges are HSE06's at r²SCAN's lattice, with the valence edge raised as spin–orbit coupling raises r²SCAN's. The code is our DFT code, but for the channel's lattice and spin–orbit shift and the glass's ε∞, which are VASP's.", "check_against_measurements": {"summary": "This method failed its check, against internal photoemission from one group on 12 channels and photoemission from seven groups on silicon. Between channels, a change in the insulator's conduction edge over the channel's valence edge was 0.68 eV off (root mean square), where 0.5 was allowed and predicting no change gives 0.70. A change of insulator was 0.69 eV off for electrons, against 0.64, and 0.87 for holes, against 0.92. Without silica, both were about twice as far off as predicting no change. Against internal photoemission, the conduction edges of insulators other than silica lay 0.5 eV too low on silicon, on average, and 0.5 eV too high on germanium. Barriers for holes were 0.7 eV too high on average, and Al₂O₃'s and HfO₂'s on silicon 0.9 to 2.3 eV too high. Nine of the alloy channels weren't compared, SiGe among them. The channel's gap, which the barrier for electrons subtracts, is unchecked, as are the density, the permittivity and the bonds.", "properties": {}}, "caveats": ["The potential feels no long-range field, and it sets where the ions near the interface end up, and so the interface's dipole. Melting eight pairs again in r²SCAN moved their mean barriers by up to 0.7 eV, and the standard errors leave that out.", "A stack has a gap if r²SCAN gives it over 0.3 eV at its one k-point. The others are averaged in, and the mean is unsound if they are the majority.", "By our own rule, a cell is partly crystallised if its cations' strongest Bragg peak is over half a perfect crystal's. Glassy ones have 0.15 to 0.4 of it, and some lie between.", "The hybrid's gaps of these glasses can miss those of real films by about 2 eV either way. Silica's is 9.9 eV against a measured 8.9 (Afanas'ev and Stesmans, 2000)."], "against_photoemission": "This very pair wasn't compared. In the check's Al₂O₃ on GaSb, the insulator's conduction edge over the channel's valence edge is within 0.1 eV of one group's measured value, and the barrier for holes is 1.14 eV above what follows from that group's gap of the insulator. This design may miss by another amount.", "this_stack": {"electron_barrier_ev": 1.418, "hole_barrier_ev": 3.922, "r2scan_gap_at_one_k_point_ev": 0.788}, "mean_of_all_stacks": {"electron_barrier_ev": 1.525, "hole_barrier_ev": 3.812, "percent_with_a_gap": 100.0}, "partly_crystallised": false, "strongest_bragg_peak_of_the_cations": 0.187, "mean_atom_of_the_channel_faces": {"bonds_to_insulator_anions": 2.125, "bonds_to_insulator_cations": 0.312, "bonds_along_the_face": 0.0, "share_with_under_four_bonds": 0.0}, "largest_force_left_ev_angstrom": 0.187, "quench_ps": 14.1, "structure_from_learned_potential": {"lattice_angstrom": [[12.272, 0.0, 0.0], [0.0, 12.272, 0.0], [0.0, 0.0, 33.069]], "sites_fractional": [["Ga", 0.0251, 0.0111, 0.4575], ["Ga", 0.2169, 0.2195, 0.4621], ["Ga", 0.9521, 0.4587, 0.4594], ["Ga", 0.2808, 0.7448, 0.4651], ["Ga", 0.4808, 0.9793, 0.4561], ["Ga", 0.7815, 0.2472, 0.4651], ["Ga", 0.492, 0.4719, 0.4737], ["Ga", 0.7352, 0.7321, 0.465], ["Sb", 0.1169, 0.3705, 0.4174], ["Sb", 0.374, 0.1307, 0.417], ["Sb", 0.136, 0.8622, 0.4194], ["Sb", 0.3909, 0.6107, 0.4191], ["Sb", 0.6295, 0.3651, 0.423], ["Sb", 0.8829, 0.1204, 0.4131], ["Sb", 0.6268, 0.8677, 0.4158], ["Sb", 0.8757, 0.6259, 0.4177], ["Ga", 0.0007, 0.2505, 0.3684], ["Ga", 0.2483, 0.998, 0.3725], ["Ga", 0.0032, 0.7509, 0.372], ["Ga", 0.2513, 0.4999, 0.3732], ["Ga", 0.5037, 0.255, 0.3722], ["Ga", 0.7489, 0.9971, 0.3705], ["Ga", 0.5004, 0.7446, 0.3705], ["Ga", 0.7459, 0.4978, 0.3735], ["Sb", 0.125, 0.125, 0.3247], ["Sb", 0.375, 0.375, 0.3247], ["Sb", 0.125, 0.625, 0.3247], ["Sb", 0.375, 0.875, 0.3247], ["Sb", 0.625, 0.125, 0.3247], ["Sb", 0.875, 0.375, 0.3247], ["Sb", 0.625, 0.625, 0.3247], ["Sb", 0.875, 0.875, 0.3247], ["Ga", 0.0, 0.0, 0.2783], ["Ga", 0.25, 0.25, 0.2783], ["Ga", 0.0, 0.5, 0.2783], ["Ga", 0.25, 0.75, 0.2783], ["Ga", 0.5, 0.0, 0.2783], ["Ga", 0.75, 0.25, 0.2783], ["Ga", 0.5, 0.5, 0.2783], ["Ga", 0.75, 0.75, 0.2783], ["Sb", 0.125, 0.375, 0.2319], ["Sb", 0.375, 0.125, 0.2319], ["Sb", 0.125, 0.875, 0.2319], ["Sb", 0.375, 0.625, 0.2319], ["Sb", 0.625, 0.375, 0.2319], ["Sb", 0.875, 0.125, 0.2319], ["Sb", 0.625, 0.875, 0.2319], ["Sb", 0.875, 0.625, 0.2319], ["Ga", 0.0, 0.25, 0.1856], ["Ga", 0.25, 0.0, 0.1856], ["Ga", 0.0, 0.75, 0.1856], ["Ga", 0.25, 0.5, 0.1856], ["Ga", 0.5, 0.25, 0.1856], ["Ga", 0.75, 0.0, 0.1856], ["Ga", 0.5, 0.75, 0.1856], ["Ga", 0.75, 0.5, 0.1856], ["Sb", 0.125, 0.125, 0.1392], ["Sb", 0.375, 0.375, 0.1392], ["Sb", 0.125, 0.625, 0.1392], ["Sb", 0.375, 0.875, 0.1392], ["Sb", 0.625, 0.125, 0.1392], ["Sb", 0.875, 0.375, 0.1392], ["Sb", 0.625, 0.625, 0.1392], ["Sb", 0.875, 0.875, 0.1392], ["Ga", 0.9947, 0.0083, 0.0923], ["Ga", 0.2437, 0.257, 0.0903], ["Ga", 0.0086, 0.4955, 0.0918], ["Ga", 0.242, 0.7564, 0.0949], ["Ga", 0.5062, 0.9999, 0.0917], ["Ga", 0.7459, 0.2511, 0.0907], ["Ga", 0.5066, 0.4966, 0.094], ["Ga", 0.7435, 0.7547, 0.0917], ["Sb", 0.1413, 0.3977, 0.0395], ["Sb", 0.3849, 0.1413, 0.0469], ["Sb", 0.1344, 0.8944, 0.0486], ["Sb", 0.3783, 0.6319, 0.0555], ["Sb", 0.6377, 0.3915, 0.0427], ["Sb", 0.8763, 0.1354, 0.042], ["Sb", 0.6454, 0.8968, 0.044], ["Sb", 0.8819, 0.6261, 0.049], ["Ga", 0.9982, 0.2785, 0.9991], ["Ga", 0.296, 0.9867, 0.0021], ["Ga", 0.9822, 0.7836, 0.011], ["Ga", 0.2984, 0.5417, 0.9913], ["Ga", 0.4722, 0.3106, 0.0023], ["Ga", 0.7972, 0.0133, 0.9811], ["Ga", 0.4891, 0.7784, 0.0158], ["Ga", 0.7964, 0.4923, 0.9956], ["O", 0.2172, 0.7153, 0.7614], ["O", 0.8552, 0.0087, 0.5812], ["Al", 0.9552, 0.4648, 0.5534], ["O", 0.4143, 0.7117, 0.8857], ["Al", 0.9868, 0.1228, 0.9094], ["Ti", 0.904, 0.0787, 0.677], ["O", 0.0539, 0.5282, 0.5819], ["O", 0.6346, 0.9348, 0.7638], ["Al", 0.8878, 0.3068, 0.6192], ["O", 0.6655, 0.0334, 0.9512], ["Ti", 0.7356, 0.6943, 0.6338], ["O", 0.2373, 0.8088, 0.6017], ["O", 0.244, 0.8427, 0.9147], ["Ti", 0.6643, 0.7983, 0.5584], ["O", 0.9208, 0.0254, 0.9419], ["O", 0.6631, 0.6419, 0.5773], ["O", 0.9808, 0.8885, 0.8154], ["Al", 0.0809, 0.6707, 0.7579], ["Al", 0.3899, 0.3491, 0.9263], ["Al", 0.7538, 0.5524, 0.8996], ["Ti", 0.2823, 0.5428, 0.7814], ["Al", 0.4418, 0.3994, 0.8345], ["O", 0.1769, 0.6254, 0.4663], ["O", 0.3788, 0.8655, 0.9888], ["O", 0.7509, 0.5583, 0.9511], ["Al", 0.8692, 0.4731, 0.6776], ["Al", 0.1272, 0.8208, 0.5671], ["O", 0.3434, 0.0011, 0.8689], ["Al", 0.9085, 0.3542, 0.8586], ["O", 0.5168, 0.7681, 0.5448], ["O", 0.9991, 0.1003, 0.7837], ["O", 0.1082, 0.719, 0.5336], ["O", 0.7229, 0.2448, 0.9405], ["O", 0.8893, 0.3748, 0.9753], ["Ti", 0.4366, 0.4792, 0.6189], ["Ti", 0.1441, 0.5871, 0.5162], ["Ti", 0.6646, 0.4087, 0.643], ["Al", 0.1605, 0.7277, 0.9293], ["Ti", 0.6979, 0.2476, 0.7125], ["O", 0.4254, 0.1053, 0.7075], ["O", 0.7327, 0.8114, 0.5125], ["Al", 0.8853, 0.1302, 0.8161], ["Al", 0.2718, 0.8453, 0.7687], ["Al", 0.4007, 0.0953, 0.6562], ["O", 0.8549, 0.3665, 0.4846], ["O", 0.3935, 0.318, 0.7265], ["Al", 0.3857, 0.8719, 0.6833], ["O", 0.8646, 0.8663, 0.9854], ["O", 0.3305, 0.7353, 0.521], ["Ti", 0.0151, 0.9364, 0.7679], ["Ti", 0.5088, 0.0021, 0.7402], ["O", 0.0251, 0.3133, 0.75], ["Ti", 0.8898, 0.8911, 0.612], ["Al", 0.9136, 0.8361, 0.6995], ["O", 0.0914, 0.648, 0.8939], ["O", 0.3569, 0.4224, 0.6619], ["Al", 0.2784, 0.2533, 0.6041], ["O", 0.4957, 0.6966, 0.9667], ["O", 0.6493, 0.3795, 0.529], ["O", 0.3764, 0.3406, 0.5787], ["O", 0.4349, 0.3553, 0.5047], ["O", 0.4989, 0.8818, 0.9146], ["O", 0.7474, 0.3304, 0.6035], ["Ti", 0.8705, 0.9198, 0.8543], ["O", 0.3292, 0.4157, 0.7999], ["Al", 0.2871, 0.6916, 0.6285], ["Al", 0.4263, 0.6501, 0.5453], ["O", 0.7872, 0.3502, 0.6795], ["O", 0.9214, 0.0675, 0.8623], ["O", 0.5494, 0.1019, 0.8938], ["Ti", 0.1627, 0.1063, 0.5395], ["O", 0.0119, 0.4431, 0.8474], ["O", 0.9926, 0.6512, 0.803], ["Al", 0.2392, 0.9847, 0.9051], ["O", 0.9062, 0.1758, 0.6382], ["O", 0.3182, 0.2156, 0.6531], ["O", 0.3836, 0.4221, 0.9749], ["O", 0.2295, 0.2067, 0.7348], ["Ti", 0.4875, 0.1279, 0.8397], ["Al", 0.3093, 0.3713, 0.5309], ["O", 0.4036, 0.5378, 0.7376], ["O", 0.2639, 0.0528, 0.9532], ["O", 0.1526, 0.3885, 0.6874], ["O", 0.7558, 0.5402, 0.6523], ["O", 0.0076, 0.784, 0.7349], ["Al", 0.6091, 0.9719, 0.9045], ["O", 0.5074, 0.5469, 0.5243], ["O", 0.4745, 0.5557, 0.824], ["O", 0.0522, 0.7925, 0.9584], ["O", 0.5331, 0.183, 0.5534], ["O", 0.3428, 0.831, 0.8144], ["O", 0.9302, 0.0028, 0.5008], ["O", 0.8063, 0.4183, 0.8893], ["O", 0.9567, 0.9338, 0.6617], ["Ti", 0.8368, 0.6775, 0.8179], ["Al", 0.4743, 0.585, 0.8771], ["O", 0.1727, 0.9567, 0.5551], ["Ti", 0.0751, 0.5779, 0.8472], ["Ti", 0.6732, 0.5406, 0.5353], ["O", 0.84, 0.7492, 0.6679], ["O", 0.7289, 0.5921, 0.7982], ["Al", 0.7848, 0.3382, 0.5451], ["O", 0.5354, 0.5178, 0.6587], ["Al", 0.1902, 0.1736, 0.9369], ["Ti", 0.1135, 0.4666, 0.6273], ["O", 0.2653, 0.504, 0.5308], ["O", 0.5144, 0.0663, 0.6243], ["O", 0.6332, 0.9413, 0.5817], ["O", 0.6978, 0.3144, 0.7581], ["Al", 0.6756, 0.933, 0.8169], ["Ti", 0.4591, 0.444, 0.7043], ["O", 0.5567, 0.4081, 0.5971], ["Al", 0.6077, 0.1716, 0.9352], ["O", 0.9553, 0.5205, 0.7144], ["O", 0.9601, 0.4181, 0.6414], ["Ti", 0.6201, 0.9454, 0.6422], ["O", 0.6284, 0.1084, 0.7276], ["O", 0.0604, 0.1977, 0.9576], ["O", 0.6229, 0.5747, 0.8768], ["O", 0.7872, 0.1963, 0.5217], ["O", 0.7947, 0.7826, 0.5926], ["Al", 0.8309, 0.3231, 0.9299], ["O", 0.1276, 0.0807, 0.899], ["O", 0.1586, 0.9372, 0.7651], ["O", 0.5989, 0.3931, 0.8243], ["O", 0.1422, 0.529, 0.7554], ["O", 0.4284, 0.2568, 0.8467], ["Al", 0.7489, 0.0268, 0.7451], ["O", 0.0061, 0.8384, 0.592], ["O", 0.833, 0.2671, 0.8237], ["O", 0.4327, 0.0984, 0.7823], ["O", 0.1397, 0.095, 0.4814], ["O", 0.3747, 0.8999, 0.7361], ["Ti", 0.0798, 0.1827, 0.745], ["Al", 0.4196, 0.8624, 0.5231], ["Ti", 0.4146, 0.873, 0.8567], ["O", 0.2138, 0.5808, 0.8293], ["O", 0.5234, 0.9792, 0.5107], ["O", 0.6174, 0.1677, 0.8213], ["O", 0.3591, 0.7446, 0.6678], ["Al", 0.9467, 0.8823, 0.9416], ["O", 0.8141, 0.4934, 0.5497], ["Al", 0.2729, 0.3118, 0.6915], ["O", 0.0329, 0.1415, 0.5549], ["Ti", 0.8945, 0.0928, 0.5398], ["O", 0.7481, 0.9885, 0.6581], ["O", 0.4261, 0.4482, 0.8885], ["Al", 0.6188, 0.5361, 0.8236], ["O", 0.4974, 0.2613, 0.9489], ["O", 0.1965, 0.5846, 0.6381], ["O", 0.3727, 0.88, 0.4721], ["O", 0.3234, 0.9734, 0.6488], ["O", 0.2323, 0.2534, 0.5181], ["O", 0.0197, 0.4971, 0.507], ["O", 0.5231, 0.9287, 0.6868], ["Al", 0.5231, 0.3257, 0.55], ["O", 0.3933, 0.9511, 0.5656], ["O", 0.922, 0.8412, 0.893], ["O", 0.3887, 0.612, 0.596], ["O", 0.2602, 0.1197, 0.5854], ["O", 0.2712, 0.2781, 0.9234], ["O", 0.1742, 0.3475, 0.6048], ["Ti", 0.4056, 0.7765, 0.9384], ["O", 0.8186, 0.1435, 0.7178], ["O", 0.7837, 0.0382, 0.7992], ["O", 0.8674, 0.9414, 0.7324], ["O", 0.6887, 0.6012, 0.4873], ["Ti", 0.5241, 0.0422, 0.5637], ["Al", 0.6873, 0.2862, 0.8097], ["Al", 0.3694, 0.1848, 0.7464], ["O", 0.933, 0.2582, 0.8988], ["O", 0.5869, 0.3287, 0.6827], ["Al", 0.0654, 0.4356, 0.7263], ["O", 0.9241, 0.327, 0.5668], ["O", 0.8395, 0.6329, 0.868], ["O", 0.036, 0.1079, 0.7018], ["O", 0.2645, 0.6529, 0.9554], ["O", 0.7206, 0.9484, 0.8713], ["Al", 0.2778, 0.9564, 0.597], ["O", 0.6264, 0.7873, 0.6404], ["O", 0.7772, 0.8185, 0.8179], ["O", 0.5371, 0.9419, 0.836]]}, "structure_after_r2scan": {"lattice_angstrom": [[12.272, 0.0, 0.0], [0.0, 12.272, 0.0], [0.0, 0.0, 33.069]], "sites_fractional": [["Ga", 0.0151, 0.014, 0.4572], ["Ga", 0.2155, 0.2141, 0.4625], ["Ga", 0.9657, 0.457, 0.4512], ["Ga", 0.2707, 0.7405, 0.4645], ["Ga", 0.4761, 0.9678, 0.4578], ["Ga", 0.7869, 0.254, 0.465], ["Ga", 0.4817, 0.4606, 0.474], ["Ga", 0.7291, 0.7204, 0.4677], ["Sb", 0.1267, 0.3644, 0.4147], ["Sb", 0.3748, 0.1249, 0.4192], ["Sb", 0.1295, 0.8637, 0.4202], ["Sb", 0.3875, 0.607, 0.4203], ["Sb", 0.6297, 0.3665, 0.4249], ["Sb", 0.8776, 0.1221, 0.4122], ["Sb", 0.6262, 0.8619, 0.4177], ["Sb", 0.8716, 0.6255, 0.4171], ["Ga", 0.9999, 0.2482, 0.3677], ["Ga", 0.2469, 0.997, 0.3728], ["Ga", 0.0016, 0.7504, 0.3717], ["Ga", 0.2531, 0.5009, 0.3719], ["Ga", 0.5036, 0.2522, 0.3732], ["Ga", 0.7456, 0.9938, 0.3707], ["Ga", 0.4984, 0.7421, 0.3712], ["Ga", 0.7432, 0.4977, 0.373], ["Sb", 0.125, 0.125, 0.3247], ["Sb", 0.375, 0.375, 0.3247], ["Sb", 0.125, 0.625, 0.3247], ["Sb", 0.375, 0.875, 0.3247], ["Sb", 0.625, 0.125, 0.3247], ["Sb", 0.875, 0.375, 0.3247], ["Sb", 0.625, 0.625, 0.3247], ["Sb", 0.875, 0.875, 0.3247], ["Ga", 0.0, 0.0, 0.2783], ["Ga", 0.25, 0.25, 0.2783], ["Ga", 0.0, 0.5, 0.2783], ["Ga", 0.25, 0.75, 0.2783], ["Ga", 0.5, 0.0, 0.2783], ["Ga", 0.75, 0.25, 0.2783], ["Ga", 0.5, 0.5, 0.2783], ["Ga", 0.75, 0.75, 0.2783], ["Sb", 0.125, 0.375, 0.2319], ["Sb", 0.375, 0.125, 0.2319], ["Sb", 0.125, 0.875, 0.2319], ["Sb", 0.375, 0.625, 0.2319], ["Sb", 0.625, 0.375, 0.2319], ["Sb", 0.875, 0.125, 0.2319], ["Sb", 0.625, 0.875, 0.2319], ["Sb", 0.875, 0.625, 0.2319], ["Ga", 0.0, 0.25, 0.1856], ["Ga", 0.25, 0.0, 0.1856], ["Ga", 0.0, 0.75, 0.1856], ["Ga", 0.25, 0.5, 0.1856], ["Ga", 0.5, 0.25, 0.1856], ["Ga", 0.75, 0.0, 0.1856], ["Ga", 0.5, 0.75, 0.1856], ["Ga", 0.75, 0.5, 0.1856], ["Sb", 0.125, 0.125, 0.1392], ["Sb", 0.375, 0.375, 0.1392], ["Sb", 0.125, 0.625, 0.1392], ["Sb", 0.375, 0.875, 0.1392], ["Sb", 0.625, 0.125, 0.1392], ["Sb", 0.875, 0.375, 0.1392], ["Sb", 0.625, 0.625, 0.1392], ["Sb", 0.875, 0.875, 0.1392], ["Ga", 0.9929, 0.0101, 0.0923], ["Ga", 0.2427, 0.257, 0.0899], ["Ga", 0.0066, 0.497, 0.0919], ["Ga", 0.24, 0.7576, 0.0954], ["Ga", 0.5034, 0.003, 0.0918], ["Ga", 0.7442, 0.2506, 0.0907], ["Ga", 0.5043, 0.4981, 0.0943], ["Ga", 0.7438, 0.7542, 0.0917], ["Sb", 0.1339, 0.3953, 0.0381], ["Sb", 0.3796, 0.1378, 0.0453], ["Sb", 0.129, 0.8918, 0.0482], ["Sb", 0.3716, 0.6295, 0.0554], ["Sb", 0.6308, 0.3889, 0.0431], ["Sb", 0.8693, 0.1311, 0.0419], ["Sb", 0.6384, 0.8931, 0.0437], ["Sb", 0.8772, 0.6227, 0.0484], ["Ga", 0.986, 0.2755, 0.9993], ["Ga", 0.2866, 0.9822, 0.0016], ["Ga", 0.9779, 0.7798, 0.0108], ["Ga", 0.284, 0.537, 0.9925], ["Ga", 0.465, 0.309, 0.0025], ["Ga", 0.7804, 0.0001, 0.9842], ["Ga", 0.4811, 0.7749, 0.0162], ["Ga", 0.7861, 0.4879, 0.9966], ["O", 0.1937, 0.6985, 0.7629], ["O", 0.8229, 0.0273, 0.5782], ["Al", 0.9337, 0.414, 0.5365], ["O", 0.3996, 0.7002, 0.8866], ["Al", 0.9677, 0.1141, 0.9105], ["Ti", 0.874, 0.0531, 0.6814], ["O", 0.0316, 0.4661, 0.5717], ["O", 0.6096, 0.9198, 0.7651], ["Al", 0.8669, 0.2791, 0.6201], ["O", 0.6496, 0.0246, 0.952], ["Ti", 0.7159, 0.6798, 0.6366], ["O", 0.2106, 0.7992, 0.6019], ["O", 0.2312, 0.8376, 0.9106], ["Ti", 0.6441, 0.7803, 0.5615], ["O", 0.9025, 0.0165, 0.9428], ["O", 0.6617, 0.6259, 0.5774], ["O", 0.9499, 0.8818, 0.8124], ["Al", 0.0561, 0.6584, 0.7586], ["Al", 0.3725, 0.3416, 0.9285], ["Al", 0.7349, 0.5423, 0.9009], ["Ti", 0.2524, 0.528, 0.781], ["Al", 0.4184, 0.3869, 0.8357], ["O", 0.1628, 0.6279, 0.4683], ["O", 0.368, 0.8589, 0.9886], ["O", 0.7373, 0.5523, 0.9521], ["Al", 0.845, 0.4528, 0.6764], ["Al", 0.1076, 0.8183, 0.5651], ["O", 0.329, 1.0, 0.8682], ["Al", 0.8833, 0.3419, 0.8594], ["O", 0.5009, 0.746, 0.5457], ["O", 0.9799, 0.0928, 0.7873], ["O", 0.0808, 0.7018, 0.54], ["O", 0.7035, 0.2377, 0.9439], ["O", 0.8759, 0.3693, 0.9754], ["Ti", 0.4171, 0.4696, 0.6215], ["Ti", 0.1282, 0.5821, 0.5168], ["Ti", 0.6391, 0.3908, 0.6461], ["Al", 0.1487, 0.7238, 0.9278], ["Ti", 0.6717, 0.2306, 0.715], ["O", 0.3997, 0.0865, 0.7086], ["O", 0.7181, 0.7942, 0.5168], ["Al", 0.8619, 0.1166, 0.8175], ["Al", 0.2488, 0.828, 0.7708], ["Al", 0.3806, 0.0781, 0.657], ["O", 0.8991, 0.3462, 0.4838], ["O", 0.3638, 0.3008, 0.727], ["Al", 0.3599, 0.8526, 0.6839], ["O", 0.8553, 0.8555, 0.9863], ["O", 0.3112, 0.7275, 0.5219], ["Ti", 0.9938, 0.9282, 0.765], ["Ti", 0.4819, 0.9845, 0.742], ["O", 0.995, 0.2944, 0.7451], ["Ti", 0.8655, 0.9027, 0.6054], ["Al", 0.8834, 0.8149, 0.6998], ["O", 0.0756, 0.6394, 0.8947], ["O", 0.3343, 0.4094, 0.6625], ["Al", 0.2661, 0.2366, 0.6032], ["O", 0.488, 0.6908, 0.9673], ["O", 0.6211, 0.3652, 0.532], ["O", 0.3565, 0.3329, 0.5784], ["O", 0.4155, 0.3465, 0.5042], ["O", 0.4794, 0.8737, 0.9148], ["O", 0.7235, 0.3035, 0.6073], ["Ti", 0.8482, 0.9089, 0.8545], ["O", 0.3049, 0.4055, 0.8014], ["Al", 0.2554, 0.6763, 0.6271], ["Al", 0.3957, 0.6269, 0.5441], ["O", 0.7607, 0.3327, 0.6821], ["O", 0.8999, 0.0546, 0.8636], ["O", 0.5308, 0.092, 0.8952], ["Ti", 0.1552, 0.0947, 0.5385], ["O", 0.9859, 0.4322, 0.8479], ["O", 0.9693, 0.6405, 0.8036], ["Al", 0.2233, 0.9808, 0.9041], ["O", 0.892, 0.1554, 0.6447], ["O", 0.3019, 0.1999, 0.6528], ["O", 0.3736, 0.4191, 0.9757], ["O", 0.2011, 0.1856, 0.7339], ["Ti", 0.458, 0.1119, 0.8419], ["Al", 0.2917, 0.3688, 0.5307], ["O", 0.3756, 0.5223, 0.7383], ["O", 0.2477, 0.0453, 0.9525], ["O", 0.1304, 0.3726, 0.6867], ["O", 0.731, 0.5183, 0.651], ["O", 0.986, 0.772, 0.7341], ["Al", 0.5905, 0.9625, 0.9067], ["O", 0.4954, 0.5358, 0.5247], ["O", 0.4566, 0.5406, 0.8249], ["O", 0.0437, 0.7915, 0.9572], ["O", 0.5109, 0.1705, 0.5558], ["O", 0.3144, 0.8189, 0.8174], ["O", 0.9217, 0.022, 0.5011], ["O", 0.7835, 0.4071, 0.8904], ["O", 0.9187, 0.908, 0.6591], ["Ti", 0.8133, 0.664, 0.8185], ["Al", 0.4558, 0.5727, 0.8777], ["O", 0.1705, 0.9438, 0.5504], ["Ti", 0.0487, 0.5676, 0.8488], ["Ti", 0.6596, 0.525, 0.5353], ["O", 0.802, 0.7165, 0.6778], ["O", 0.7093, 0.5736, 0.7995], ["Al", 0.7449, 0.3124, 0.5525], ["O", 0.5134, 0.504, 0.6622], ["Al", 0.1719, 0.1663, 0.9375], ["Ti", 0.0843, 0.4423, 0.6214], ["O", 0.2633, 0.5074, 0.5309], ["O", 0.4966, 0.0504, 0.6264], ["O", 0.6166, 0.9255, 0.5844], ["O", 0.6708, 0.2962, 0.7606], ["Al", 0.6508, 0.9181, 0.8184], ["Ti", 0.433, 0.4276, 0.7061], ["O", 0.5346, 0.3915, 0.6006], ["Al", 0.5903, 0.1621, 0.9365], ["O", 0.9313, 0.5037, 0.712], ["O", 0.9338, 0.3952, 0.6396], ["Ti", 0.5961, 0.9306, 0.6437], ["O", 0.6016, 0.0916, 0.7284], ["O", 0.0421, 0.1901, 0.9575], ["O", 0.6043, 0.5611, 0.878], ["O", 0.7622, 0.1965, 0.5174], ["O", 0.7816, 0.7786, 0.5988], ["Al", 0.8115, 0.3145, 0.9317], ["O", 0.1099, 0.0749, 0.8987], ["O", 0.1362, 0.9198, 0.7674], ["O", 0.5757, 0.3753, 0.8267], ["O", 0.1135, 0.5143, 0.7546], ["O", 0.4025, 0.2428, 0.8465], ["Al", 0.7216, 0.0106, 0.7469], ["O", 0.9844, 0.8673, 0.5823], ["O", 0.8069, 0.2521, 0.8253], ["O", 0.405, 0.081, 0.7828], ["O", 0.1344, 0.0913, 0.4805], ["O", 0.3502, 0.8801, 0.7371], ["Ti", 0.0523, 0.1645, 0.7452], ["Al", 0.4087, 0.8457, 0.5246], ["Ti", 0.3911, 0.8608, 0.8589], ["O", 0.1841, 0.5662, 0.8289], ["O", 0.5137, 0.9651, 0.5132], ["O", 0.5894, 0.1472, 0.8216], ["O", 0.3241, 0.7271, 0.668], ["Al", 0.9319, 0.8747, 0.9415], ["O", 0.7954, 0.4541, 0.5462], ["Al", 0.2485, 0.2951, 0.6901], ["O", 0.032, 0.1261, 0.5593], ["Ti", 0.8844, 0.1113, 0.5406], ["O", 0.721, 0.9834, 0.6599], ["O", 0.4049, 0.4369, 0.8891], ["Al", 0.5997, 0.5177, 0.8254], ["O", 0.4808, 0.2539, 0.9494], ["O", 0.1606, 0.5689, 0.6302], ["O", 0.3683, 0.8682, 0.4731], ["O", 0.3038, 0.9569, 0.6488], ["O", 0.2146, 0.2523, 0.5184], ["O", 0.0023, 0.5072, 0.5015], ["O", 0.4982, 0.9084, 0.6881], ["Al", 0.496, 0.3126, 0.5514], ["O", 0.3851, 0.9297, 0.5682], ["O", 0.903, 0.8318, 0.8931], ["O", 0.3671, 0.5993, 0.5973], ["O", 0.2578, 0.1036, 0.5834], ["O", 0.2527, 0.2726, 0.9259], ["O", 0.1562, 0.3205, 0.6073], ["Ti", 0.3917, 0.7644, 0.9403], ["O", 0.7941, 0.1274, 0.7212], ["O", 0.7613, 0.0236, 0.8002], ["O", 0.8363, 0.9242, 0.7309], ["O", 0.683, 0.5856, 0.4879], ["Ti", 0.5095, 0.0278, 0.565], ["Al", 0.6603, 0.2661, 0.8121], ["Al", 0.3411, 0.1666, 0.7467], ["O", 0.9103, 0.2471, 0.8995], ["O", 0.5601, 0.3131, 0.6858], ["Al", 0.0409, 0.4196, 0.7241], ["O", 0.8931, 0.2803, 0.5657], ["O", 0.8215, 0.6213, 0.8689], ["O", 0.0066, 0.058, 0.7104], ["O", 0.2547, 0.6521, 0.9552], ["O", 0.6973, 0.9363, 0.8718], ["Al", 0.2644, 0.942, 0.596], ["O", 0.6021, 0.77, 0.6388], ["O", 0.7514, 0.8028, 0.8192], ["O", 0.5118, 0.9235, 0.8359]]}, "definitions": "The barrier for holes is the channel's valence edge less the insulator's, and that for electrons is the insulator's conduction edge less the channel's. By our own rule, the glass's valence edge passes over one filled level for every 20 anions, which in oxides usually puts it 0.2 to 0.7 eV under the highest, and with nitrogen can put it further. Its conduction edge passes over up to as many empty levels that are spread over fewer than ten atoms.", "run_times": ["r²SCAN and HSE06 on the channel's crystal in our DFT code (8 atoms): 64 s on 16 vCPUs (AMD EPYC).", "melt, quench and vibrations of the glass with PET-MAD, 6 runs (116 atoms): 2,642 to 3,675 s each on 4 vCPUs (AMD EPYC).", "r²SCAN relaxation of the glass in our DFT code, 6 runs (116 atoms): 158 to 396 s each on 16 vCPUs (AMD EPYC, Intel Xeon).", "levels of the glass in our DFT code, once with HSE06 and twice with dielectric-dependent PBE0, 6 runs (116 atoms): 231 to 496 s each on 16 vCPUs (AMD EPYC, Intel Xeon).", "melt and quench of the insulator on the channel with PET-MAD, 10 runs (270 atoms): 803 to 1,779 s each on 16 vCPUs (AMD EPYC, Intel Xeon).", "r²SCAN relaxation of the stack in our DFT code, 10 runs (270 atoms): 273 to 785 s each on 16 vCPUs (AMD EPYC, Intel Xeon)."]}